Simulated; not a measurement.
{"what": "The least recoil energy that knocks Al off a surface, as in sputtering and in the ion step of plasma atomic layer etching", "surface": "hydroxylated α-Al₂O₃(0001), with 15.3 bridging OH per nm², then modified (OH replaced by F: 21 in the cell, or 15.3 per nm²)", "kick": "It's given to the Al atom, along the outward normal.", "series": "Other records change the material, its ending, the modifier, its coverage, the kicked atoms or the angle.", "method": "Born–Oppenheimer molecular dynamics in plane-wave PAW DFT, with r²SCAN in VASP, a cutoff of 400 eV and no dipole correction. It has Γ alone, Gaussian smearing of 0.08 eV, whose free energy it follows, and the PAW files Al, F and O.", "search": "The kicked atoms are given one common velocity, and the rest start still, at 0 K. Velocity Verlet moves them on VASP's forces, with no thermostat and a time step that keeps each move under about 0.1 Å. As bonds stretch, the electrons are solved again from spin-polarised starts, and a lower state is taken. A trial near the threshold then goes back to about where that state became the lower. The energy that it still gains is added to the outward motion of the kicked atoms and their ligands. A trial ends once the leading atom has turned back, or has come clear, with whatever it carries, by 2.5 Å more than the covalent radii's sum and at least 4 Å, or by 0.8 Å less once it's over the whole slab and pulled by under 0.2 eV/Å. One that does neither in 1.6 ps or 700 steps, or that nears the slab's next image, counts as not leaving. One that is clear counts as leaving if it has energy to spare. That is its kinetic energy along the normal, less the binding that remains and the numerical drift of the total energy, of which a hot molecule, or one with atoms that weren't kicked, is charged only its rise's share. The binding comes from the slab and the fragment calculated apart, each neutral and as it stands. Kicks are tried until one that takes it off and one that doesn't lie within 6%. That assumes that a stronger kick never does less, which can fail where the atom runs into others or can take them with it. Where that seemed likely, a weaker kick was tried too.", "limits": "This is one site and one direction, and counts only the first flight. What leaves is taken to be neutral, and the electrons stay in their lowest state that was found. Their total spin is free to change, which a real flight may be too quick for, and would then cost more. There are no vibrations, which would spread the threshold, and no spin–orbit coupling, which would lower it for a heavy open-shell atom. It isn't the ion energy at which sputtering begins, since an ion passes on only part of its energy, and that has to be turned outwards.", "check_against_measurements": "Three thresholds in r²SCAN were checked against electron-beam damage. A threshold's largest part is the energy to free an atom, which was checked by 24 elements' cohesive energies, without zero-point or spin–orbit terms. In r²SCAN those are a mean of 0.36 eV (6%) off, and the differences between elements 0.51 eV (25%), of which 94% have the right sign. The three thresholds meet the marks that were set beforehand, and those differences miss theirs, of 20%. Neither check has a surface of this sort, so it's unchecked.", "slab": "Al₄₉F₂₁O₆₃, over 137 Å². The slab was cut from the bulk crystal, with 4 Al–O₃–Al layers, of which the lowest is held. Each outer Al was replaced by three H. Its back is bare and relaxed. The modified layer is the lowest, in r²SCAN+rVV10 in our DFT code, of those that learned potentials proposed after 81,208 trial structures. A plasma leaves a layer that is less ordered, and often thicker. Its lattice is r²SCAN+rVV10's, from our DFT code. Its free atoms were relaxed in r²SCAN in VASP, to a largest force of 0.04 eV/Å.", "threshold_in_r²SCAN": {"eV": 6.23, "between_eV": [6.107, 6.357], "found": "as the middle of those two kicks, to within 2.0%", "the_Al_leaves_just_above_it_as": "AlF₃"}, "the_kicked_atoms": {"about": "In r²SCAN, before the kick. Bonds are judged by distance, up to 1.25 times the covalent radii's sum, but none is counted between a compound's cations, and only one for an H on a non-metal. Bader's charges scatter by about 0.1 e between like atoms.", "kicked_mass_Da": 27.0, "depth_of_the_Al_under_the_highest_atom_Å": 0.83, "bonds_to_the_rest_Å": {"Al–O": [1.92, 1.93, 1.93], "Al–F": [1.76, 1.76, 1.76]}, "in_the_way": "Going straight, a kicked Al would pass 1.55 Å from F 46. They're 1.76 Å apart at rest, and their covalent radii sum to 1.78. That atom is carried off too.", "Bader_charges_e": {"the_kicked_Al": 2.52, "mean_of_the_atoms_that_hold_it": {"F": -0.86, "O": -1.66}}, "the_slab's_gap_on_these_k_points_eV": 5.73}, "frozen_removal_energy": {"about": "The energy to take the kicked atoms far away with every atom frozen, theirs and the slab's, as single points on the r²SCAN structure. The slab and the free atoms are each neutral, and each the lowest that a few starting spins led to. The other methods start from r²SCAN's electronic states, and only rVV10 has long-range dispersion. Nothing relaxes, so it's more than a desorption energy.", "eV": {"r²SCAN": 18.87, "r²SCAN+rVV10": 19.03, "PBEsol": 18.2, "RPBE": 16.5, "HSE06": 19.33}, "the_methods": "agree that it costs energy", "spread_eV": 2.83, "spread_%_of_r²SCAN's": 15.0, "moments_in_r²SCAN_μB": {"free Al": 1, "the slab that is left": 3.0}}, "trials_in_r²SCAN": [{"kick_eV": 5.191, "outcome": "the Al turned back", "after_fs": 124, "steps_calculated": 45, "highest_rise_Å": 1.29, "drift_of_the_total_energy_%_of_the_kick": 3.3}, {"kick_eV": 6.107, "outcome": "the Al turned back", "after_fs": 510, "steps_calculated": 175, "highest_rise_Å": 3.37, "drift_of_the_total_energy_%_of_the_kick": 10.4}, {"kick_eV": 6.357, "outcome": "AlF₃ leaves", "after_fs": 200, "steps_calculated": 72, "highest_rise_Å": 2.92, "binding_that_remains_eV": -0.04, "spare_eV": 0.16, "drift_of_the_total_energy_%_of_the_kick": 4.5}, {"kick_eV": 6.618, "outcome": "AlF₃ leaves", "after_fs": 190, "steps_calculated": 69, "highest_rise_Å": 3.19, "binding_that_remains_eV": -0.03, "spare_eV": 0.35, "drift_of_the_total_energy_%_of_the_kick": 3.7}, {"kick_eV": 7.171, "outcome": "AlF₃ leaves", "after_fs": 152, "steps_calculated": 57, "highest_rise_Å": 3.27, "kinetic_energy_along_the_normal_eV": 0.8, "binding_that_remains_eV": -0.03, "spare_eV": 0.69, "drift_of_the_total_energy_%_of_the_kick": 2.9}, {"kick_eV": 8.42, "outcome": "AlF₃ leaves", "after_fs": 103, "steps_calculated": 43, "highest_rise_Å": 2.63, "kinetic_energy_along_the_normal_eV": 1.53, "binding_that_remains_eV": 0.0, "spare_eV": 1.41, "drift_of_the_total_energy_%_of_the_kick": 2.1}, {"kick_eV": 11.61, "outcome": "AlF₃ leaves", "after_fs": 91, "steps_calculated": 48, "highest_rise_Å": 2.87, "kinetic_energy_along_the_normal_eV": 2.78, "binding_that_remains_eV": 0.01, "spare_eV": 2.69, "drift_of_the_total_energy_%_of_the_kick": 1.1}, {"kick_eV": 14.38, "outcome": "AlF₃ leaves", "after_fs": 92, "steps_calculated": 55, "highest_rise_Å": 3.01, "kinetic_energy_along_the_normal_eV": 2.81, "binding_that_remains_eV": 0.03, "spare_eV": 2.81, "gained_by_changes_of_spin_state_eV": 0.04, "drift_of_the_total_energy_%_of_the_kick": -0.4}, {"kick_eV": 16.0, "outcome": "AlF₃ leaves", "after_fs": 97, "steps_calculated": 61, "highest_rise_Å": 3.07, "kinetic_energy_along_the_normal_eV": 2.58, "binding_that_remains_eV": 0.04, "spare_eV": 2.49, "gained_by_changes_of_spin_state_eV": 0.04, "drift_of_the_total_energy_%_of_the_kick": 0.7}, {"kick_eV": 23.65, "outcome": "Al comes clear, but would fall back", "after_fs": 80, "steps_calculated": 67, "highest_rise_Å": 5.71, "kinetic_energy_along_the_normal_eV": 2.08, "binding_that_remains_eV": 3.45, "spare_eV": -1.28, "gained_by_changes_of_spin_state_eV": 0.07, "drift_of_the_total_energy_%_of_the_kick": -0.4}, {"kick_eV": 24.95, "outcome": "Al leaves", "after_fs": 67, "steps_calculated": 65, "highest_rise_Å": 5.54, "kinetic_energy_along_the_normal_eV": 4.12, "binding_that_remains_eV": 3.41, "spare_eV": 0.71, "gained_by_changes_of_spin_state_eV": 0.08, "drift_of_the_total_energy_%_of_the_kick": 0.0}, {"kick_eV": 26.71, "outcome": "Al leaves", "after_fs": 58, "steps_calculated": 64, "highest_rise_Å": 5.46, "kinetic_energy_along_the_normal_eV": 6.48, "binding_that_remains_eV": 3.31, "spare_eV": 3.16, "gained_by_changes_of_spin_state_eV": 0.13, "drift_of_the_total_energy_%_of_the_kick": 0.0}], "the_slowest_flight_that_left": {"about": "In r²SCAN, after the kick of 6.357 eV. The rise, the kinetic energy and the pull are along the normal, for the centre of mass of the kicked atoms with any ligands that hung on them, less any that have broken away. Their moment is that within the PAW spheres, which hold only part of it.", "columns": ["fs", "rise_Å", "kinetic_energy_eV", "the_cell's_potential_energy_eV", "pull_back_eV_per_Å", "moment_μB"], "rows": [[8.5, 0.53, 4.04, 2.07, 6.22, 0.0], [20.7, 1.05, 1.55, 3.32, 3.65, 0.0], [44.4, 1.52, 0.13, 4.06, 1.5, 0.0], [101.4, 2.04, 0.36, 5.7, 1.05, 0.0], [131.4, 2.5, 0.27, 5.52, 1.11, 0.0]], "hardest_pull_eV_per_Å": 6.31, "as_AlF₃_comes_clear": {"angle_from_the_normal_deg": 1, "kinetic_energy_of_its_sideways_motion_eV": 0.0, "kinetic_energy_of_its_rotation_and_vibration_eV": 0.37, "largest_move_of_an_atom_of_the_slab_Å": 0.38}}, "least_energy_of_a_particle_that_could_give_the_kick": {"about": "By the kinematics of one elastic head-on collision, from the r²SCAN threshold. They hold only for one direct hit from behind the atom, as by an electron that has crossed a thin foil, and aren't thresholds for a plasma's ions.", "an_ion_eV": {"He": 13.8, "Ne": 6.36, "Ar": 6.48, "Kr": 8.46, "Xe": 11.0}, "an_electron_keV": 71.6}, "tests_of_the_method": {"The frozen removal energy in r²SCAN on a shifted 2×2 mesh": {"eV": 18.87, "difference_eV": 0.0, "difference_%": 0.0}}, "structure": {"about": "In Å, with atoms counted from 0.", "cell": [[12.576, 0.0, 0.0], [-6.288, 10.891, 0.0], [0.0, 0.0, 20.5]], "symbols": ["Al", "Al", "Al", "Al", "Al", "Al", "Al", "O", "O", "O", "O", "O", "O", "O", "O", "O", "O", "O", "O", "O", "O", "O", "O", "O", "O", "O", "O", "O", "Al", "Al", "Al", "Al", "Al", "Al", "Al", "Al", "O", "O", "O", "Al", "Al", "O", "O", "O", "Al", "Al", "F", "F", "F", "Al", "O", "O", "O", "Al", "Al", "O", "O", "O", "Al", "Al", "F", "F", "F", "Al", "O", "O", "O", "Al", "Al", "O", "O", "O", "Al", "Al", "F", "F", "F", "Al", "O", "O", "O", "Al", "Al", "O", "O", "O", "Al", "Al", "F", "F", "F", "Al", "O", "O", "O", "Al", "Al", "O", "O", "O", "Al", "Al", "F", "F", "F", "Al", "O", "O", "O", "Al", "Al", "O", "O", "O", "Al", "Al", "F", "F", "F", "Al", "O", "O", "O", "Al", "Al", "O", "O", "O", "Al", "Al", "F", "F", "F"], "positions": [[0.001, 0.0, 2.0], [-0.897, 4.668, 2.0], [-1.796, 9.335, 2.0], [3.594, 3.112, 2.0], [2.696, 7.78, 2.0], [8.085, 1.556, 2.0], [7.187, 6.224, 2.0], [-3.37, 9.925, 2.137], [2.019, 3.702, 2.137], [1.121, 8.369, 2.137], [6.511, 2.146, 2.137], [5.612, 6.814, 2.137], [11.002, 0.59, 2.137], [-2.472, 5.258, 2.137], [3.871, 1.453, 2.137], [2.972, 6.121, 2.137], [2.074, 10.788, 2.137], [7.464, 4.565, 2.137], [6.565, 9.233, 2.137], [-0.621, 3.009, 2.137], [-1.519, 7.677, 2.137], [1.299, 1.069, 2.137], [0.401, 5.737, 2.137], [-0.498, 10.404, 2.137], [4.892, 4.181, 2.137], [3.994, 8.848, 2.137], [9.383, 2.625, 2.137], [-4.091, 7.293, 2.137], [0.899, 2.594, 3.002], [0.001, 7.261, 3.002], [5.39, 1.038, 3.002], [4.492, 5.705, 3.002], [3.594, 10.373, 3.002], [8.984, 4.149, 3.002], [-4.49, 8.817, 3.002], [2.696, 0.519, 3.271], [0.616, 4.045, 4.28], [-0.216, 1.622, 4.28], [2.298, 2.113, 4.28], [-6.287, 10.891, 5.145], [0.9, 2.593, 5.613], [-0.615, 3.225, 6.469], [1.11, 0.966, 6.469], [2.204, 3.589, 6.469], [2.696, 0.519, 7.378], [12.577, 0.0, 7.711], [11.551, -1.159, 8.54], [12.086, 1.469, 8.54], [1.518, -0.309, 8.54], [1.797, 5.186, 3.271], [-0.282, 8.712, 4.28], [-1.114, 6.29, 4.28], [1.399, 6.781, 4.28], [-7.185, 15.559, 5.145], [0.001, 7.261, 5.612], [-1.513, 7.892, 6.468], [0.212, 5.633, 6.469], [1.305, 8.257, 6.469], [1.798, 5.187, 7.378], [11.679, 4.668, 7.711], [10.653, 3.508, 8.54], [11.188, 6.136, 8.54], [0.621, 4.358, 8.54], [0.899, 9.854, 3.271], [-1.181, 13.38, 4.28], [-2.012, 10.957, 4.28], [0.501, 11.448, 4.28], [-8.083, 20.226, 5.145], [-0.897, 11.928, 5.613], [-2.412, 12.56, 6.469], [-0.687, 10.301, 6.469], [0.407, 12.924, 6.469], [0.899, 9.854, 7.378], [10.78, 9.335, 7.711], [9.754, 8.175, 8.54], [10.289, 10.804, 8.54], [-0.279, 9.026, 8.54], [6.289, 3.631, 3.272], [4.209, 7.156, 4.28], [3.377, 4.734, 4.28], [5.891, 5.225, 4.28], [-2.693, 14.003, 5.145], [4.492, 5.705, 5.613], [2.978, 6.337, 6.469], [4.703, 4.078, 6.469], [5.797, 6.701, 6.469], [6.289, 3.631, 7.38], [16.169, 3.112, 7.71], [15.144, 1.952, 8.54], [15.679, 4.58, 8.54], [5.111, 2.803, 8.54], [5.39, 8.298, 3.271], [3.31, 11.824, 4.28], [2.479, 9.402, 4.28], [4.992, 9.892, 4.28], [-3.593, 18.671, 5.145], [3.594, 10.373, 5.613], [2.08, 11.004, 6.469], [3.804, 8.745, 6.469], [4.898, 11.369, 6.469], [5.391, 8.298, 7.378], [15.272, 7.78, 7.711], [14.246, 6.62, 8.541], [14.78, 9.249, 8.54], [4.213, 7.471, 8.54], [10.78, 2.075, 3.271], [8.7, 5.601, 4.28], [7.869, 3.178, 4.28], [10.382, 3.669, 4.28], [1.797, 12.448, 5.145], [8.984, 4.149, 5.613], [7.469, 4.781, 6.469], [9.194, 2.522, 6.469], [10.288, 5.145, 6.469], [10.781, 2.075, 7.378], [20.662, 1.556, 7.71], [19.635, 0.397, 8.54], [20.17, 3.024, 8.54], [9.603, 1.247, 8.54], [9.882, 6.742, 3.271], [7.802, 10.268, 4.28], [6.97, 7.845, 4.28], [9.484, 8.336, 4.28], [0.899, 17.114, 5.145], [8.085, 8.816, 5.613], [6.571, 9.448, 6.469], [8.296, 7.189, 6.469], [9.39, 9.812, 6.469], [9.882, 6.742, 7.378], [19.763, 6.224, 7.71], [18.738, 5.065, 8.54], [19.271, 7.692, 8.54], [8.704, 5.914, 8.54]], "held_atoms": [0, 1, 2, 3, 4, 5, 6, 7, 8, 9, 10, 11, 12, 13, 14, 15, 16, 17, 18, 19, 20, 21, 22, 23, 24, 25, 26, 27, 28, 29, 30, 31, 32, 33, 34], "kicked_atoms": [45], "direction_of_the_kick": [0, 0, 1], "moves_of_over_0.2_Å_by_the_end_of_the_trial_at_6.357_eV": {"Al 39": [0.0, 0.0, 0.2], "Al 45": [0.0, 0.0, 2.82], "F 46": [-0.25, 0.34, 2.22], "F 47": [0.41, 0.05, 2.21], "F 48": [-0.17, -0.38, 2.2], "F 60": [0.27, -0.26, -0.01], "F 75": [-0.36, -0.1, -0.01], "F 104": [0.09, 0.36, -0.01]}}, "run_times": ["r²SCAN relaxation in VASP (133 atoms): 459 s on 32 vCPUs (Intel Xeon).", "single point in VASP (r²SCAN), 14 runs (129 to 133 atoms): 97 to 2,820 s each on 32 vCPUs (AMD EPYC, Intel Xeon).", "single points of a free atom or molecule in VASP, in several spin states (r²SCAN), 8 runs (1 to 4 atoms): 30 to 55 s each on 16 vCPUs (AMD EPYC, Intel Xeon).", "a leg of a r²SCAN trajectory in VASP, 24 runs (133 atoms): 769 to 5,419 s each on 32 vCPUs (AMD EPYC, Intel Xeon).", "single points in VASP (r²SCAN, r²SCAN+rVV10, PBEsol, RPBE), 2 runs (132 to 133 atoms): 98 to 436 s each on 32 vCPUs (AMD EPYC).", "single points of a free atom or molecule in VASP, in several spin states (r²SCAN, r²SCAN+rVV10, PBEsol, RPBE) (1 atoms): 40 s on 16 vCPUs (AMD EPYC).", "r²SCAN single point in VASP, with Bader's charges by critic2 (133 atoms): 115 s on 32 vCPUs (AMD EPYC).", "single points in VASP (r²SCAN, HSE06), 2 runs (132 to 133 atoms): 540 to 1,318 s each on 32 vCPUs (AMD EPYC, Intel Xeon).", "single points of a free atom or molecule in VASP, in several spin states (r²SCAN, HSE06) (1 atoms): 40 s on 16 vCPUs (AMD EPYC)."]}